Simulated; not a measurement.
{"formula": "Ta4V9", "space_group": "R-3m", "property": "orbital make-up of the electronic states", "method": {"name": "r²SCAN, with Löwdin's projections of the states", "program": "our DFT code", "known_error": "In our tests on 61 crystals, our DFT code and VASP agreed within 0.05 eV on a centre and 1 point on a share nine times in ten, but another choice of orbitals often changes a share by 10 to 60% of itself, and typically moves a centre by 0.1 eV, or by 0.3 for an early metal's d and 0.7 for a metal's p."}, "notes": ["Our DFT code projects the states on free atoms' orbitals, made orthogonal by Löwdin's method, and our own script averages over energy, so counts and shares are approximate.", "A shell's centre is the mean energy of the middle 80% of its filled states, over all its element's atoms, and its marks are the means around their 10% and 90% points. Its count includes its share of the bonds, so a formally empty shell has one too.", "Energies are from the Fermi level, and states are counted down to −17 eV. A shell may have gaps between its marks, so its centre is a mean and needn't be a level. Weight in a distant band can pull a mark far out, and the centre too.", "Densities of states are of both spins, and are converged to about 5%, except beside narrow peaks and in dips. Those at the Fermi level are averaged over about 0.1 eV, so beside a steep edge they take in its tail.", "The rest of the states lies in shells that aren't named, such as most elements' outer s, or in no orbital, as between the atoms. Most metals' empty p shells aren't projected on, so their neighbours' counts and shares take in part of that weight.", "These states are calculated without spin–orbit coupling, which would split Ta 5d.", "The remaining notes are on the crystal's structure and ground state.", "r²SCAN can give a metal moments that are too large, or that the real one lacks, and can choose the wrong order."], "caution": "The crystal's structure or ground state is in some doubt; see the notes after the results.", "structure": {"cell": {"a": 4.956, "c": 27.404}, "sites": [["Ta", "6c", 0, 0, 0.1673], ["Ta", "6c", 0, 0, 0.3522], ["V", "3a", 0, 0, 0], ["V", "6c", 0, 0, 0.4567], ["V", "18h", 0.1657, 0.8343, 0.7424]], "relaxed_in": "r²SCAN", "starting_structure": "a calculated one from the Open Quantum Materials Database"}, "values": {"filled_shells": {"Ta 5d": {"electrons_per_atom": 4.1, "centre_eV": -1.64, "lower_mark_eV": -3.4, "upper_mark_eV": -0.5}, "V 3d": {"electrons_per_atom": 4.0, "centre_eV": -1.31, "lower_mark_eV": -3.1, "upper_mark_eV": -0.3}}, "states_at_the_fermi_level_per_eV_per_atom": 0.97, "mean_states_per_eV_per_atom_in_ranges_from_the_fermi_level": {"−1.5 to 0 eV": 1.81, "−0.3 to 0 eV": 1.21, "0 to 0.3 eV": 0.72, "0 to 1.5 eV": 0.8}, "shares_at_the_fermi_level_percent": {"V 3d": 63, "Ta 5d": 19, "the rest": 18}, "states_at_the_fermi_level_per_eV_per_atom_of_its_element": {"Ta 5d": 0.59, "V 3d": 0.89}}, "ground_state": {"method": "r²SCAN", "program": "our DFT code", "energy_above_hull_meV_per_atom": 69, "magnetic_order": "ferromagnetic", "kind_of_order_is_decided_in_this_method": false}, "notes_on_the_results": {"notes": ["Within 1.5 eV of the Fermi level the density of states, per eV and atom and averaged over about 0.1 eV, is highest (2.42) at −0.80 eV. It stays above half of that from −1.63 to −0.18 eV, which reaches beyond those 1.5 eV. Within 1.5 eV of the Fermi level it is lowest (0.54) at +0.30 eV.", "The remaining notes are on the crystal's structure and ground state.", "The magnetic order is undecided, since the lowest states are too close to rank with confidence."]}, "run_times": {"this_property": ["Our DFT code, r²SCAN single point with density of states (13 atoms, 9×9×9 k-mesh, 16×16×16 k-mesh for the density of states, spin-polarised): 71 s on 16 vCPUs (AMD EPYC)."]}}